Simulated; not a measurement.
{"material": "amorphous SiO₂/largely crystalline HfO₂ with an oxide layer of La, at 3.6×10¹⁴ cations/cm²", "family": "thinner and thicker dipole layers between amorphous silica and largely crystalline hafnia", "design": {"dopant": "La", "codopant": null, "share": 50, "cations": 4}, "added_cations_1e14_per_cm2": {"La": 3.63}, "method": "Learned potentials made this structure. NEP89 quenched the two films, and PET-MAD relaxed them, and then, with every mass set to 25 u, melted the middle of the stack at 5000 K, held it at 3200 K for 4.5 ps, cooled it to 1400 K in 9 ps and then to 100 K, and relaxed it. r²SCAN at 500 eV (PAW, Γ point, dipole correction) then relaxed it for up to 12 steps, towards 0.12 eV/Å. Atoms tagged 0 stayed where the potentials put them, and those tagged 2 moved as one body. The undoped stacks' and crystalline oxides' values were calculated beforehand in the DFT code, with the same PAW files. A threshold shift is the vacuum step of a blank, which is the same stack with a layer of HfO₂, less this stack's. The blank's layer has as many cations as this one. What HSE06 adds to the blank is taken from a blank with eight. No cell was tested for whether bonds still join the silica to the hafnia.", "check_against_measurements": "At this dose the method failed its check. With La, Al and Y, mean shifts from the blank were 0.165 V off, where predicting no shift gives 0.166, though the three came out in the measured order. From the stack with no layer, which wasn't the check's zero, they were 0.05 V off. The measured values were interpolated or scaled from other doses, and the other elements and quantities are unchecked at this one. Measured with La alone, in other stacks: −55 mV for each 10¹⁴/cm² (Suarez-Segovia et al., IEEE Electron Device Letters), and −0.35 V from a cap of unknown dose (Sato et al., VLSI Symposium 2008).", "limits": "There is no silicon channel, gate metal or fixed charge, and the layer was put at the interface by hand. The potentials have no explicit long-range electrostatics. PET-MAD's energies favour large dipoles more than r²SCAN's do, so it probably exaggerates differences between layers. The slab's free faces can set its gap. The melt's height is fixed by an assumed volume for each oxide, which the added thickness mostly repeats.", "note": "This is one small glass. Its step scatters from glass to glass by 0.6 to 1.2 V, depending on the layer, so only the mean of many is a prediction. A state's shares are as the DFT code divides it among the atoms, and another division would give other shares.", "zero_of_the_shifts": "The blank only adds HfO₂ to HfO₂, which should shift nothing, yet its vacuum step lies 0.21 ± 0.05 V from that of the stack with no layer, for an unknown cause. So the zero of these shifts is unsure by about that much, and those from the blank were mostly more negative than the measured ones.", "threshold_shift_of_all_cells_V": {"mean": -0.358, "standard_error": 0.069, "cells": 128, "mean_from_the_stack_with_no_layer": -0.145}, "r2SCAN": {"vacuum_step_hafnia_less_silica_eV": -1.356, "slab_gap_eV": 4.32, "highest_filled_state_shares": {"O": 0.89, "Si": 0.03, "Hf": 0.01, "La": 0.07}, "lowest_empty_state_shares": {"O": 0.41, "Si": 0.0, "Hf": 0.57, "La": 0.02}, "threshold_shift_V": 0.001, "largest_force_left_eV_per_angstrom": 0.116, "dopants": {"La": {"effective_coordination_number": 4.9, "oxygen_bond_angstrom": 2.407, "share_of_its_oxygens_on_Si": 0.5, "share_of_its_oxygens_on_Hf": 0.56}}, "Si_O_Si_bridges": 43, "oxygens_on_one_Si": 10, "O_O_bonds": 0}, "structure_from_the_learned_potentials": {"cell_angstrom": [10.5, 10.5, 28.0], "elements": "O O O O O O Si Si O Si Si O Si Si O O O Si O O O O O Si O Si O O O O O O Si O O Si Si Si O Si O O O O Si O O O Si O O Si Si Si O Si O O O Si O Si O O O Si O O O Si O O O Hf O Hf O O Hf O O O O O Hf Hf O O O O O O Hf O Hf O O O O Hf O O O O O O Hf Hf Hf Hf O O Hf O O O Hf Hf O O O Hf O O O Hf Hf Hf O Hf O O O Hf Hf O O Hf O O O O O Hf La La O O O O O O La La", "tags": "0100101101011100000011111000011001011101100101010000111000100011111111112112211222121222121121121111222111121211222221222121222221211211121121111111111111", "positions_angstrom": [[6.141, 8.973, 7.332], [10.218, 1.521, 13.4], [9.391, 1.949, 9.091], [10.166, 5.298, 6.286], [1.008, 7.751, 9.87], [6.963, 2.756, 8.444], [8.37, 3.201, 9.199], [3.798, 9.769, 13.155], [1.742, 6.793, 5.514], [4.631, 9.01, 10.532], [8.683, 5.002, 6.892], [8.905, 0.39, 11.245], [9.003, 0.55, 12.899], [4.805, 6.277, 15.943], [5.403, 3.307, 6.486], [3.148, 7.397, 7.69], [1.824, 9.548, 8.015], [3.17, 6.574, 6.286], [3.683, 3.306, 8.464], [4.172, 9.455, 9.081], [5.548, 10.37, 10.912], [7.673, 1.196, 13.583], [10.32, 5.404, 10.7], [3.315, 3.46, 10.042], [5.095, 7.425, 10.344], [0.199, 6.823, 6.036], [8.494, 9.266, 6.608], [4.538, 7.1, 5.557], [6.724, 8.22, 5.036], [3.754, 2.001, 10.625], [0.687, 4.086, 13.027], [7.877, 6.436, 6.67], [0.592, 8.653, 8.602], [1.8, 3.685, 10.573], [10.077, 9.801, 9.085], [9.031, 0.415, 9.621], [0.369, 6.908, 11.074], [6.36, 8.205, 14.321], [7.638, 0.006, 8.846], [6.913, 3.945, 11.584], [5.944, 2.596, 11.672], [3.407, 5.007, 6.537], [8.854, 4.558, 8.465], [1.592, 6.248, 12.014], [5.357, 8.448, 5.975], [7.261, 4.459, 13.019], [4.016, 9.436, 6.317], [4.359, 0.855, 12.921], [8.147, 7.855, 5.826], [7.968, 3.675, 6.206], [6.979, 1.038, 6.498], [7.304, 10.127, 7.319], [4.978, 1.325, 11.445], [5.194, 5.818, 9.949], [7.542, 7.908, 13.275], [4.506, 4.257, 7.453], [0.11, 7.644, 7.438], [5.345, 5.358, 8.366], [5.858, 6.738, 14.833], [3.329, 9.028, 7.765], [9.567, 7.525, 5.058], [6.842, 2.643, 6.834], [8.211, 3.368, 10.79], [1.652, 5.138, 17.326], [2.66, 9.917, 14.254], [9.168, 8.055, 13.301], [3.981, 4.882, 10.529], [5.086, 8.926, 13.636], [6.48, 5.214, 10.677], [1.003, 4.671, 11.586], [9.443, 9.628, 13.572], [3.467, 9.114, 11.688], [10.372, 3.534, 22.962], [3.284, 9.159, 17.649], [10.406, 7.707, 19.155], [10.37, 10.224, 21.436], [5.12, 9.106, 21.149], [6.707, 7.748, 18.738], [5.063, 6.51, 18.881], [5.12, 6.384, 20.95], [5.121, 3.854, 21.14], [6.868, 3.534, 22.959], [3.389, 2.566, 15.341], [8.62, 9.109, 21.144], [5.115, 1.346, 18.811], [6.87, 4.972, 21.43], [10.373, 6.34, 22.902], [10.368, 1.09, 22.913], [6.824, 5.246, 19.3], [1.619, 9.104, 21.145], [10.384, 5.238, 19.268], [3.378, 7.815, 19.126], [1.619, 7.632, 22.534], [10.422, 2.48, 19.121], [3.265, 3.643, 17.033], [8.621, 3.859, 21.148], [8.767, 10.486, 17.334], [5.062, 10.392, 17.292], [8.612, 5.208, 17.374], [7.097, 9.293, 17.482], [5.128, 1.133, 20.952], [8.62, 6.386, 20.947], [3.367, 8.78, 22.964], [6.897, 10.473, 19.227], [3.33, 10.464, 19.264], [9.934, 7.114, 14.337], [7.0, 3.85, 17.478], [1.62, 2.385, 22.538], [8.578, 6.584, 18.814], [5.12, 7.633, 22.536], [3.431, 5.252, 19.229], [8.743, 2.68, 17.257], [10.372, 4.97, 21.43], [3.371, 6.337, 22.906], [1.625, 6.381, 20.948], [10.368, 8.781, 22.961], [3.37, 10.218, 21.436], [10.402, 9.099, 17.746], [6.87, 6.34, 22.905], [6.871, 8.782, 22.962], [8.621, 1.139, 20.953], [1.613, 1.353, 18.82], [1.622, 3.852, 21.144], [8.737, 7.999, 17.298], [3.372, 3.531, 22.961], [3.371, 4.97, 21.431], [8.619, 7.636, 22.532], [5.122, 2.386, 22.535], [3.373, 1.089, 22.905], [8.671, 1.376, 18.838], [1.616, 1.132, 20.955], [6.902, 3.342, 15.521], [1.59, 7.934, 17.224], [6.87, 10.224, 21.437], [10.357, 3.954, 17.593], [10.427, 10.43, 19.295], [5.167, 2.704, 17.25], [8.621, 2.386, 22.539], [4.491, 7.606, 16.871], [6.904, 2.463, 19.005], [6.875, 1.092, 22.913], [5.455, 5.35, 17.145], [1.612, 10.452, 17.219], [1.67, 6.512, 18.826], [5.686, 1.58, 15.044], [1.246, 5.827, 14.719], [9.733, 7.777, 11.789], [0.009, 4.134, 15.566], [3.322, 2.471, 18.827], [6.777, 9.218, 15.506], [1.47, 2.572, 17.113], [3.554, 5.389, 15.494], [8.856, 3.425, 14.142], [1.489, 1.351, 14.941]]}, "structure_after_r2SCAN": {"cell_angstrom": [10.5, 10.5, 28.0], "elements": "O O O O O O Si Si O Si Si O Si Si O O O Si O O O O O Si O Si O O O O O O Si O O Si Si Si O Si O O O O Si O O O Si O O Si Si Si O Si O O O Si O Si O O O Si O O O Si O O O Hf O Hf O O Hf O O O O O Hf Hf O O O O O O Hf O Hf O O O O Hf O O O O O O Hf Hf Hf Hf O O Hf O O O Hf Hf O O O Hf O O O Hf Hf Hf O Hf O O O Hf Hf O O Hf O O O O O Hf La La O O O O O O La La", "tags": "0100101101011100000011111000011001011101100101010000111000100011111111112112211222121222121121121111222111121211222221222121222221211211121121111111111111", "positions_angstrom": [[6.141, 8.973, 7.332], [10.382, 1.356, 13.358], [9.391, 1.949, 9.091], [10.166, 5.298, 6.286], [1.084, 7.75, 9.842], [6.963, 2.756, 8.444], [8.373, 3.2, 9.198], [4.032, 9.598, 13.142], [1.742, 6.793, 5.514], [4.718, 8.958, 10.485], [8.683, 5.002, 6.892], [8.976, 0.315, 11.239], [9.15, 0.396, 12.884], [5.05, 5.927, 15.914], [5.403, 3.307, 6.486], [3.148, 7.397, 7.69], [1.824, 9.548, 8.015], [3.17, 6.574, 6.286], [3.683, 3.306, 8.464], [4.172, 9.455, 9.081], [5.642, 10.308, 10.86], [7.817, 1.016, 13.569], [10.449, 5.366, 10.618], [3.378, 3.395, 10.054], [5.186, 7.385, 10.282], [0.199, 6.823, 6.036], [8.494, 9.266, 6.608], [4.538, 7.1, 5.557], [6.724, 8.22, 5.036], [3.868, 1.947, 10.626], [0.68, 4.067, 12.984], [7.877, 6.436, 6.67], [0.592, 8.653, 8.602], [1.864, 3.554, 10.601], [10.077, 9.801, 9.085], [9.039, 0.411, 9.617], [0.538, 6.843, 11.04], [6.548, 7.937, 14.271], [7.638, 0.006, 8.846], [6.973, 3.896, 11.627], [6.047, 2.515, 11.703], [3.407, 5.007, 6.537], [8.854, 4.558, 8.465], [1.766, 6.138, 11.929], [5.357, 8.448, 5.975], [7.363, 4.374, 13.062], [4.016, 9.436, 6.317], [4.494, 0.711, 12.905], [8.147, 7.855, 5.826], [7.968, 3.675, 6.206], [6.979, 1.038, 6.498], [7.304, 10.127, 7.319], [5.084, 1.251, 11.44], [5.236, 5.766, 9.961], [7.8, 7.612, 13.323], [4.506, 4.257, 7.453], [0.11, 7.644, 7.438], [5.345, 5.358, 8.366], [5.893, 6.499, 14.676], [3.329, 9.028, 7.765], [9.567, 7.525, 5.058], [6.842, 2.643, 6.834], [8.259, 3.36, 10.791], [1.845, 4.706, 17.323], [2.97, 9.662, 14.321], [9.406, 7.894, 13.364], [4.025, 4.825, 10.542], [5.405, 8.828, 13.529], [6.499, 5.156, 10.721], [1.082, 4.611, 11.547], [9.578, 9.49, 13.597], [3.605, 8.984, 11.694], [10.617, 3.035, 22.94], [3.515, 8.734, 17.638], [10.648, 7.242, 19.112], [10.615, 9.726, 21.415], [5.366, 8.607, 21.128], [6.957, 7.3, 18.779], [5.315, 6.072, 18.853], [5.365, 5.885, 20.928], [5.366, 3.356, 21.118], [7.114, 3.036, 22.938], [3.581, 2.199, 15.377], [8.865, 8.611, 21.122], [5.338, 0.924, 18.811], [7.115, 4.474, 21.408], [10.618, 5.842, 22.88], [10.613, 0.592, 22.892], [7.063, 4.772, 19.279], [1.865, 8.606, 21.123], [10.618, 4.765, 19.264], [3.611, 7.346, 19.107], [1.865, 7.133, 22.512], [10.643, 2.009, 19.129], [3.454, 3.235, 17.093], [8.866, 3.361, 21.126], [8.983, 10.034, 17.32], [5.282, 9.999, 17.298], [8.864, 4.779, 17.348], [7.316, 8.839, 17.496], [5.373, 0.635, 20.931], [8.866, 5.888, 20.926], [3.612, 8.282, 22.942], [7.133, 10.007, 19.221], [3.557, 9.99, 19.26], [10.253, 7.03, 14.41], [7.23, 3.424, 17.49], [1.866, 1.887, 22.517], [8.812, 6.128, 18.799], [5.365, 7.135, 22.515], [3.708, 4.761, 19.134], [8.956, 2.24, 17.268], [10.618, 4.472, 21.409], [3.616, 5.839, 22.884], [1.87, 5.883, 20.926], [10.614, 8.283, 22.939], [3.615, 9.72, 21.414], [10.627, 8.64, 17.705], [7.115, 5.842, 22.883], [7.116, 8.284, 22.941], [8.867, 0.64, 20.931], [1.823, 0.875, 18.815], [1.867, 3.354, 21.122], [8.946, 7.548, 17.296], [3.617, 3.033, 22.939], [3.616, 4.472, 21.409], [8.865, 7.138, 22.51], [5.367, 1.888, 22.513], [3.618, 0.591, 22.883], [8.894, 0.913, 18.829], [1.862, 0.634, 20.934], [7.111, 2.968, 15.531], [1.832, 7.472, 17.189], [7.116, 9.726, 21.416], [10.572, 3.492, 17.594], [10.66, 9.942, 19.273], [5.376, 2.364, 17.302], [8.866, 1.888, 22.517], [4.764, 7.236, 16.881], [7.133, 1.997, 19.005], [7.12, 0.593, 22.891], [5.852, 5.054, 17.055], [1.832, 10.003, 17.201], [1.907, 6.071, 18.808], [5.88, 1.216, 15.05], [1.435, 5.52, 14.81], [9.948, 7.672, 11.847], [0.259, 3.7, 15.552], [3.526, 1.996, 18.84], [6.968, 8.851, 15.526], [1.676, 2.133, 17.134], [3.773, 5.027, 15.569], [8.993, 3.249, 14.097], [1.656, 1.032, 14.942]]}, "run_times": ["melt and quench of 2 cells with the learned potential PET-MAD, 64 runs (154 atoms): 1,943 to 4,357 s each on 4 vCPUs (AMD EPYC, Intel Xeon).", "r²SCAN relaxation, 128 runs (154 atoms): 103 to 865 s each on 16 vCPUs (AMD EPYC, Intel Xeon).", "HSE06 single point, 4 runs (154 atoms): 361 to 417 s each on 16 vCPUs (AMD EPYC)."]}